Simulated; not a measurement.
{"defect": "interstitial O", "place": "1.7 Å from the electrode's outer plane at interface 1", "stack": "monoclinic HfO₂(010) between W(110) electrodes", "series": ["Interstitial O, in a stack of monoclinic HfO₂(010) between W(110) electrodes, by its depth", "Interstitial O at the interface, for monoclinic HfO₂ between electrodes, by the electrode", "Interstitials at interface 1, in a stack of monoclinic HfO₂(010) between W(110) electrodes, by the element"], "model": "The clean cell has 243 atoms and an area of 107 Å², with sides of 10.6 and 10.2 Å. It repeats the electrode and the oxide with no vacuum, so it's a shorted capacitor with two interfaces, whose outer planes of metal are 21.1 Å apart. The electrode is 5 atomic planes of bcc W(110). It's strained by +1.9% and −1.6% in the plane, to fit the oxide, which has r²SCAN's lattice. The oxide has its exact formula, with no further oxygen for the electrode. From interface 1 to 2, its planes of 8 cations have 8, 16, 16, 16, 16, 16, 16 and 8 O atoms before, between and after them. The learned potential PET-MAD annealed its faces from 2200 K, with springs that kept the electrode whole and the layers from mixing. r²SCAN took the lowest of 3 such stacks, tried 14 local disturbances on it (none of the last round lowered it by over 0.06 eV), and relaxed its atoms and period. It is one model, and a real interface has many structures.", "method": "Plane-wave PAW DFT, with waves that fade out about a cutoff of 510 eV and end at 561, a shifted 2×2×1 k-mesh and 0.2 eV of Gaussian smearing, extrapolated to none. The meta-GGA r²SCAN relaxed all the atoms. The screened hybrid HSE06, the meta-GGA LAK and the GGA PBEsol are single points on its structures. Each functional's last run had a search for lower electronic states, and a free spin unless a note says otherwise. A hybrid gives the oxide the widest gap of these, and is the least suited to the metal. The learned potential PET-MAD tried it in 14 voids of this region, and relaxed 30 more starts around the best. r²SCAN relaxed 5 of the resulting forms. Before r²SCAN's lowest form was chosen, another learned potential relaxed 64 distortions of the best so far, and r²SCAN relaxed 3 of the new forms that it gave. The lattice is the clean stack's. Every formation energy includes r²SCAN's step to a 4×4×1 mesh, which is +0.00 eV. The oxide's band edges are its bulk's in the same functional, lined up by the potential at its inner atoms. The cell is neutral, so any charge on the defect comes from the electrodes, whose Fermi level sets it. Every value is for this cell's 9.4 × 10¹³ defects per cm², with no correction to a lone defect. Inside the oxide that density favours smaller charges, lowers a positive defect's levels and raises a negative one's. No value has vibrations or temperature.", "known_errors": "Against 10 measured barriers for electrons, in stacks with stoichiometric interfaces, HSE06 was 1.34 eV off on average (42% of their size), mostly too low. That failed our check, as it did no better between like cases than predicting no change. Against 8 measured barriers for electrons, in stacks with oxidised interfaces, HSE06 was 0.80 eV off on average (25% of their size), mostly too low. That failed our check, as it did no better between like cases than predicting no change. A defect's shift of the barrier had the measured sign in 9 of 9 cases in HSE06, as a median over sites, though 7 of those medians were under 0.1 eV. No formation energy or size of a shift was checked. Where this model's barriers differ from a real gate's, a defect inside the oxide can take another charge there, and its energy differs by about its charge times that. In r²SCAN, doubling the cell's area (at one k-point) lowered the formation energies of charged defects inside the oxide by 0.07 to 0.21 eV in HfO₂ (four cases, averaging 3.5% of their mean size) and by 0.4 to 0.5 eV in SiO₂ (three, 23%). It moved two in amorphous Al₂O₃ by −0.1 and +0.7 eV, the second of which had rebuilt the small cell's glass, and two at an interface by up to 0.06 eV. A harder search, from other random starts, agreed within 0.02 eV in 22 of 23 sampled cases, and lowered one O vacancy in a glass by 1.4 eV (23%). Both used only PET-MAD. Further starts from another learned potential lowered 5 of 50 cases by over 0.1 eV, by a median of 0.4 eV (19%) and up to 4.8, and the method says whether this case had those. No search annealed, so a lower form can still be missed, above all in a glass.", "conventions": "A formation energy exchanges atoms with O₂ molecules. Edges and peaks count from the Fermi level, and the near atoms' places from the defect, with z rising through the oxide from interface 1 to 2. The barrier runs from the Fermi level to the oxide's conduction edge. The bands' shift fades towards a far electrode because the two are shorted. The barrier's shift follows that of the bands back to the nearer interface, and a positive one raises the electrode's effective work function. A peak is one in the density of Kohn–Sham states on the oxide's atoms near the defect, between −5 and +2.8 eV, and isn't a charge transition level. An orbital of both spins that lay wholly on those atoms would count as two states.", "formation_energy_eV": {"HSE06": -4.79, "LAK": -4.87, "r²SCAN": -5.07, "PBEsol": -4.88}, "electron_barrier_of_the_clean_interface_eV": {"HSE06": 1.43, "LAK": 1.17, "r²SCAN": 1.04, "PBEsol": 0.79}, "shift_of_that_barrier_eV": {"HSE06": 0.07, "LAK": 0.09, "r²SCAN": 0.07, "PBEsol": 0.07}, "agreement_of_the_functionals": {"formation_energy": "the same sign in all, with a spread of 0.28 eV, or 6% of its mean size", "shift_of_the_barrier": "the same sign in all, with a spread of 0.02 eV, or 27% of its mean size"}, "relaxed_structure": {"r²SCAN": {"bonds_angstrom": {"O244": {"Hf86": 2.08, "W70": 2.11, "W66": 2.19, "Hf88": 2.24}}, "largest_move_of_a_host_atom_angstrom": {"within 5 Å": 0.12, "beyond": 0.06}, "near_atoms_angstrom": {"O244": [0.0, 0.0, 0.0], "Hf86": [0.83, -1.68, 0.9], "W70": [-1.22, -0.28, -1.7], "W66": [1.48, 0.41, -1.57], "Hf88": [-1.54, 0.74, 1.44], "O102": [-0.39, -0.73, 2.5], "O83": [-2.64, -0.3, -0.03], "O92": [0.13, 1.77, 2.12], "O82": [-1.46, 2.35, 0.22], "O78": [-1.15, -2.73, 0.41], "O99": [2.21, -0.68, 2.12], "W71": [-1.02, 2.48, -1.79], "W65": [1.3, -2.27, -1.95], "Hf84": [0.23, 3.4, 0.83], "Hf108": [1.08, 0.64, 3.47], "W69": [-1.43, -2.97, -1.71], "Hf87": [-3.09, -2.17, 0.98]}}}, "other_minima_without_the_electronic_search": {"r²SCAN": [{"eV_higher": 0.2, "bonded_to": "two W and one Hf"}, {"eV_higher": 0.24, "bonded_to": "two Hf and one W"}, {"eV_higher": 0.41, "bonded_to": "three W and one Hf"}]}, "electrons": {"HSE06": {"oxide_edges_nearest_the_defect_in_the_clean_stack_eV": {"valence": -4.25, "conduction": 1.43}, "those_edges_as_the_layer_of_defects_shifts_them_eV": {"valence": -4.22, "conduction": 1.46}, "peaks_that_it_adds_in_that_gap": "none found", "bader_electrons_gained_by_the_electrode": -0.98, "bader_charges": {"O244": -1.35, "Hf86": 2.46, "W70": 0.52, "W66": 0.16, "Hf88": 2.73}, "their_changes_from_the_clean_stack": {"Hf86": 0.18, "W70": 0.45, "W66": 0.39, "Hf88": 0.09}, "spin_on_the_near_atoms_muB": 0.0, "shift_of_the_oxide's_bands_eV_by_distance_from_that_interface": {"5 Å": 0.03, "8 Å": 0.04, "11 Å": 0.04, "14 Å": 0.02, "17 Å": 0.01}}, "LAK": {"oxide_edges_nearest_the_defect_in_the_clean_stack_eV": {"valence": -3.63, "conduction": 1.17}, "those_edges_as_the_layer_of_defects_shifts_them_eV": {"valence": -3.58, "conduction": 1.22}, "peaks_that_it_adds_in_that_gap": "none found", "bader_electrons_gained_by_the_electrode": -1.02, "bader_charges": {"O244": -1.36, "Hf86": 2.46, "W70": 0.5, "W66": 0.14, "Hf88": 2.73}, "their_changes_from_the_clean_stack": {"Hf86": 0.17, "W70": 0.47, "W66": 0.39, "Hf88": 0.09}, "spin_on_the_near_atoms_muB": 0.29, "shift_of_the_oxide's_bands_eV_by_distance_from_that_interface": {"5 Å": 0.06, "8 Å": 0.05, "11 Å": 0.05, "14 Å": 0.03, "17 Å": 0.01}}, "r²SCAN": {"oxide_edges_nearest_the_defect_in_the_clean_stack_eV": {"valence": -3.54, "conduction": 1.04}, "those_edges_as_the_layer_of_defects_shifts_them_eV": {"valence": -3.5, "conduction": 1.08}, "peaks_that_it_adds_in_that_gap": "none found", "bader_electrons_gained_by_the_electrode": -0.96, "bader_charges": {"O244": -1.33, "Hf86": 2.41, "W70": 0.51, "W66": 0.15, "Hf88": 2.68}, "their_changes_from_the_clean_stack": {"Hf86": 0.18, "W70": 0.45, "W66": 0.38, "Hf88": 0.09}, "spin_on_the_near_atoms_muB": 0.0, "shift_of_the_oxide's_bands_eV_by_distance_from_that_interface": {"5 Å": 0.04, "8 Å": 0.04, "11 Å": 0.04, "14 Å": 0.02, "17 Å": 0.01}}, "PBEsol": {"oxide_edges_nearest_the_defect_in_the_clean_stack_eV": {"valence": -3.19, "conduction": 0.79}, "those_edges_as_the_layer_of_defects_shifts_them_eV": {"valence": -3.15, "conduction": 0.83}, "peaks_that_it_adds_in_that_gap": "none found", "bader_electrons_gained_by_the_electrode": -0.88, "bader_charges": {"O244": -1.27, "Hf86": 2.3, "W70": 0.51, "W66": 0.16, "Hf88": 2.56}, "their_changes_from_the_clean_stack": {"Hf86": 0.19, "W70": 0.42, "W66": 0.37, "Hf88": 0.09}, "spin_on_the_near_atoms_muB": 0.0, "shift_of_the_oxide's_bands_eV_by_distance_from_that_interface": {"5 Å": 0.04, "8 Å": 0.04, "11 Å": 0.04, "14 Å": 0.02, "17 Å": 0.01}}}, "run_times": ["survey of an interstitial's places with the learned potential PET-MAD (244 atoms): 114 s on 16 vCPUs (Intel Xeon).", "search of the defect's forms with the learned potential PET-MAD (244 atoms): 193 s on 16 vCPUs (Intel Xeon).", "relaxation with r²SCAN, 9 runs (243 to 244 atoms): 144 to 501 s each on 16 vCPUs (AMD EPYC, Intel Xeon).", "single point with r²SCAN, 4 runs (243 to 244 atoms): 370 to 1,165 s each on 32 vCPUs (AMD EPYC, Intel Xeon).", "relaxations with a learned potential, and not DFT (244 atoms): 11 s on one shared H100.", "single point with HSE06, 2 runs (243 to 244 atoms): 283 to 525 s each on one H200.", "single point with LAK, 2 runs (243 to 244 atoms): 3,465 to 4,608 s each on 32 vCPUs (AMD EPYC, Intel Xeon).", "single point with PBEsol, 2 runs (243 to 244 atoms): 478 to 683 s each on 32 vCPUs (AMD EPYC, Intel Xeon)."]}